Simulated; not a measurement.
{"formula": "Cs2NaYF6", "space_group": "Fm-3m", "property": "phonon spectrum", "method": {"name": "harmonic phonons by finite displacements in r²SCAN", "program": "The DFT code for the forces and phonopy 4.13 for the interpolation, with our own scripts for the force constants and sums", "known_error": "In our tests of r²SCAN on insulators without moments, the highest optical frequency at Γ, without any longitudinal shift, was typically 1.3% from the measured one (91 crystals) and the entropy at 298 K 1.2% (62), with nine in ten within about 6 and 4%, but one soft polar mode was 30% too low."}, "notes": ["The force constants are from frozen waves at 8 distinct wavevectors, on a superlattice that is at least 25 Å across.", "The LO–TO splitting is from Born charges and ε∞ found by perturbation theory with r²SCAN.", "The sums over the modes are given whether or not the crystal survives to each temperature, and leave out anharmonicity and thermal expansion.", "An instability between the calculated wavevectors could be missed, as could a weak one to a uniform strain.", "The Debye temperature is that of a Debye spectrum with the same mean frequency, and can lie far from the usual one, which rests on the sound waves.", "The dispersion's lines are in the reciprocal axes of the conventional cell, and run from Γ up to the wave that doubles the primitive cell. At ζ = 0 the longitudinal modes have their shift for that direction.", "The remaining notes are on the crystal's structure and ground state.", "The gap of a halide in r²SCAN is typically 25 to 35% too narrow, by our tests."], "structure": {"cell": {"a": 9.025}, "sites": [["Cs", "8c", 0.25, 0.25, 0.25], ["Na", "4a", 0, 0, 0], ["Y", "4b", 0.5, 0.5, 0.5], ["F", "24e", 0.2589, 0, 0]], "relaxed_in": "r²SCAN", "starting_structure": "a calculated one from the Materials Project"}, "values": {"has_imaginary_modes": false, "highest_frequency_cm-1": 468, "optical_frequencies_at_gamma_cm-1": [71, 71, 71, 84, 84, 84, 91, 91, 91, 129, 129, 129, 174, 174, 174, 196, 196, 196, 202, 202, 202, 365, 365, 391, 391, 391, 468], "frequencies_at_zone_boundary_cm-1": {"L": [49, 49, 63, 63, 66, 71, 98, 98, 100, 106, 106, 115, 117, 146, 146, 174, 177, 177, 179, 179, 199, 199, 227, 250, 376, 376, 379, 379, 454, 462], "X": [58, 58, 59, 60, 60, 85, 90, 90, 90, 106, 124, 124, 134, 134, 141, 162, 167, 167, 174, 174, 213, 213, 232, 260, 365, 392, 392, 408, 411, 459]}, "dispersion_cm-1": {"(ζ, 0, 0)": {"ζ = 0": [0, 0, 0, 71, 71, 71, 84, 84, 84, 91, 91, 105, 129, 129, 129, 174, 174, 196, 196, 196, 199, 202, 202, 244, 365, 365, 391, 391, 453, 468], "ζ = 1/2": [37, 37, 61, 65, 67, 67, 87, 91, 91, 102, 102, 117, 134, 134, 135, 171, 171, 176, 184, 184, 209, 209, 214, 250, 365, 377, 392, 392, 442, 465], "ζ = 1": [58, 58, 59, 60, 60, 85, 90, 90, 90, 106, 124, 124, 134, 134, 141, 162, 167, 167, 174, 174, 213, 213, 232, 260, 365, 392, 392, 408, 411, 459]}, "(ζ, ζ, 0)": {"ζ = 0": [0, 0, 0, 71, 71, 71, 84, 84, 84, 91, 91, 105, 129, 129, 129, 174, 174, 196, 196, 196, 199, 202, 202, 244, 365, 365, 391, 391, 453, 468], "ζ = 1/2": [46, 49, 62, 66, 67, 72, 93, 98, 100, 105, 106, 112, 126, 138, 144, 169, 172, 177, 187, 189, 191, 197, 236, 248, 372, 376, 379, 395, 444, 462], "ζ = 1": [58, 58, 59, 60, 60, 85, 90, 90, 90, 106, 124, 124, 134, 134, 141, 162, 167, 167, 174, 174, 213, 213, 232, 260, 365, 392, 392, 408, 411, 459]}, "(ζ, ζ, ζ)": {"ζ = 0": [0, 0, 0, 71, 71, 71, 84, 84, 84, 91, 91, 105, 129, 129, 129, 174, 174, 196, 196, 196, 199, 202, 202, 244, 365, 365, 391, 391, 453, 468], "ζ = 1/4": [32, 32, 55, 67, 68, 68, 91, 94, 94, 96, 96, 105, 124, 137, 137, 175, 175, 187, 188, 188, 201, 201, 213, 248, 368, 368, 387, 387, 452, 466], "ζ = 1/2": [49, 49, 63, 63, 66, 71, 98, 98, 100, 106, 106, 115, 117, 146, 146, 174, 177, 177, 179, 179, 199, 199, 227, 250, 376, 376, 379, 379, 454, 462]}}, "density_of_states": {"bin_width_cm-1": 25, "percent_of_modes": [0, 3, 16, 11, 11, 9, 7, 13, 4, 4, 1, 0, 0, 0, 4, 9, 1, 3, 4]}, "mean_frequency_cm-1": 186, "mean_frequency_by_element_cm-1": {"Cs": 67, "Na": 190, "Y": 197, "F": 223}, "debye_temperature_of_the_mean_frequency_K": 356, "widest_gap_cm-1": 105, "branch_groups": [{"branches": 15, "range_cm-1": [0, 146], "kinetic_energy_percent": {"F": 49, "Cs": 40}}, {"branches": 9, "range_cm-1": [162, 260], "kinetic_energy_percent": {"F": 61, "Na": 30}}, {"branches": 6, "range_cm-1": [365, 468], "kinetic_energy_percent": {"F": 86, "Y": 13}}], "zero_point_energy_meV_per_atom": 34.5, "vibrational_free_energy_meV_per_atom": {"50 K": 34, "100 K": 29, "200 K": 9, "298 K": -21, "600 K": -157, "1000 K": -396}, "vibrational_entropy_J_per_K_mol_atoms": {"50 K": 4.6, "100 K": 12.7, "200 K": 25.4, "298 K": 34.2, "600 K": 50.8, "1000 K": 63.3}, "isochoric_heat_capacity_J_per_K_mol_atoms": {"50 K": 8.2, "100 K": 15.2, "200 K": 20.9, "298 K": 22.9, "600 K": 24.4, "1000 K": 24.7}, "isochoric_specific_heat_at_298_K_J_per_g_K": 0.465, "mean_on_site_force_constant_N_per_m": {"Cs": 39, "Na": 51, "Y": 293, "F": 73}, "rms_displacement_along_one_axis_at_298_K_Å": {"Cs": 0.126, "Na": 0.115, "Y": 0.095, "F": 0.142}, "rms_displacement_along_one_axis_at_0_K_Å": {"Cs": 0.045, "Na": 0.065, "Y": 0.039, "F": 0.074}}, "measured": ["Measured: highest zone-centre phonon 468 cm⁻¹."], "ground_state": {"method": "r²SCAN", "program": "dft", "energy_above_hull_meV_per_atom": 0, "magnetic_order": "none"}, "notes_on_the_results": {"notes": ["The optical frequencies at Γ are without the shift of the longitudinal modes, which takes none above the highest.", "The zone's boundary is listed only where a wave doubles the cell. The softest mode there has 74% of its kinetic energy on Cs, 14% on Y and 12% on F, and moves the atoms mostly across the wavevector. Cs moves furthest."]}, "run_times": {"this_property": ["r²SCAN single point, 13 runs: from 8 s (10 atoms, 4×4×4 k-mesh) to 28 s (20 atoms, 32 k-points) on 4 vCPUs (AMD EPYC), summing to 4.1 min.", "r²SCAN single point, 25 runs (40 atoms, 16 k-points): 11 to 19 s each on 16 vCPUs (AMD EPYC), summing to 6.4 min.", "r²SCAN DFPT permittivity and Born charges with their ground state (10 atoms, 4×4×4 k-mesh, further k-points of its own for the field's response): 13 s on 4 vCPUs (AMD EPYC).", "phonopy, phonon spectrum and thermal properties from given force constants (10 atoms): 2 s on 4 vCPUs (Intel Xeon).", "phonopy, phonon density of states from given force constants (10 atoms): 3 s on 4 vCPUs (Intel Xeon).", "phonopy, phonon dispersion from given force constants (10 atoms): 2 s on 4 vCPUs (Intel Xeon).", "Together these used 2.0 vCPU-hours."]}}